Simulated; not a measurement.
{"formula": "Na2PdF6", "space_group": "P321", "property": "orbital make-up of the electronic states", "method": {"name": "r²SCAN, with Löwdin's projections of the states", "program": "our DFT code", "known_error": "In our tests on 61 crystals, our DFT code and VASP agreed within 0.05 eV on a centre and 1 point on a share nine times in ten, but another choice of orbitals often changes a share by 10 to 60% of itself, and typically moves a centre by 0.1 eV, or by 0.3 for an early metal's d and 0.7 for a metal's p."}, "notes": ["Our DFT code projects the states on free atoms' orbitals, made orthogonal by Löwdin's method, and our own script averages over energy, so counts and shares are approximate.", "A shell's centre is the mean energy of the middle 80% of its filled states, over all its element's atoms, and its marks are the means around their 10% and 90% points. Its count includes its share of the bonds, so a formally empty shell has one too.", "What a shell has below the lowest energy that is counted, as in the 2s bands of N, O and F, is left out, so its count can be short.", "Energies are from the valence-band top, and states are counted down to −12 eV. A shell may have gaps between its marks, so its centre is a mean and needn't be a level. Weight in a distant band can pull a mark far out, and the centre too.", "The shares of the highest filled and the lowest empty state are means over any states that are degenerate with them. Those within 0.3 eV can differ, since a flatter band nearby can outweigh that state.", "The rest of the states lies in shells that aren't named, such as most elements' outer s, or in no orbital, as between the atoms. Most metals' empty p shells aren't projected on, so their neighbours' counts and shares take in part of that weight.", "The remaining notes are on the crystal's structure and ground state.", "In our tests on compounds of Rh, Ir, Pd, Pt or Au with oxygen or a halogen, the gap in r²SCAN was typically 30 to 50% narrower than HSE06's, which may itself be too wide."], "structure": {"cell": {"a": 9.215, "c": 5.134}, "sites": [["Na", "3e", 0.3691, 0, 0], ["Na", "3f", 0.7034, 0, 0.5], ["Pd", "1a", 0, 0, 0], ["Pd", "2d", "1/3", "2/3", 0.5038], ["F", "6g", 0.0931, 0.1993, 0.7927], ["F", "6g", 0.1368, 0.5871, 0.7161], ["F", "6g", 0.221, 0.469, 0.2922]], "relaxed_in": "r²SCAN", "starting_structure": "a calculated one from the Materials Project"}, "values": {"filled_shells": {"Pd 4d": {"electrons_per_atom": 7.5, "centre_eV": -3.23, "lower_mark_eV": -5.5, "upper_mark_eV": -0.2}, "F 2p": {"electrons_per_atom": 5.6, "centre_eV": -2.46, "lower_mark_eV": -4.8, "upper_mark_eV": -0.9}}, "shares_within_0.3_eV_of_the_valence_band_top_percent": {"F 2p": 53, "Pd 4d": 45, "the rest": 3}, "shares_within_0.3_eV_of_the_conduction_band_bottom_percent": {"Pd 4d": 50, "F 2p": 45, "the rest": 5}, "shares_of_the_highest_filled_state_percent": {"F 2p": 56, "Pd 4d": 42, "the rest": 1}, "shares_of_the_lowest_empty_state_percent": {"Pd 4d": 51, "F 2p": 44, "the rest": 5}}, "ground_state": {"method": "r²SCAN", "program": "our DFT code", "energy_above_hull_meV_per_atom": 0, "magnetic_order": "none"}, "run_times": {"this_property": ["Our DFT code, r²SCAN single point with density of states (27 atoms, 80 k-points, 539-point k-mesh for the density of states): 70 s on 16 vCPUs (Intel Xeon)."]}}